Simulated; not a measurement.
{"material": "amorphous In₇₀Si₃₀ oxide", "family": "amorphous oxide semiconductors", "design": {"base": "In", "second": "Si", "second_percent": 30, "third": null, "third_percent": 0, "fourth": null, "fourth_percent": 0}, "nominal_atomic_percent": {"In": 26.42, "O": 62.26, "Si": 11.32}, "method": "One cell of this glass, which learned potentials quenched from the melt and DFT then relaxed. One cell's values scatter about the glass's. Springs kept the hot anions from pairing. So fast a quench leaves more disorder than a real glass has, and the composition may really crystallise or unmix. VASP then calculated the cells in r²SCAN+rVV10 at one k-point, without spin. A cell counts as relaxed if no force is over 0.15 eV/Å. A learned potential proposes how the ions follow a strain or a field, and directions in which it slides are pinned. That can leave one cell's modulus a fifth too high. The moduli are Voigt's averages, an upper bound. Neighbours are counted within 1.32 times the cation's usual distance to its three nearest anions, and their means are over the cations. The mean bond length averages each kind of bond's median. The formation energy is from the elements' crystals and molecules, whose runs had their own cutoff and k-meshes, with no correction. The electrons' responses are plain r²SCAN's. ε∞ is from our DFT code, by perturbation theory on a 3×3×3 mesh, with the cells as VASP had relaxed them. The ions' part of κ is VASP's, with Born charges from a finite field at one k-point. The spectrum is VASP's, of independent electrons on a 3×3×3 mesh, with the empty bands raised by HSE06's shift. Tauc's line is fitted where α is 30,000 to 200,000 per cm, and no gap is given where it ends well below the cells' lowest transitions. The index is at 633 nm, from our DFT code's ε∞, with that spectrum's dispersion.", "check_against_measurements": {"summary": "Against measurements on dense films and bulk glasses of oxides and oxynitrides, this method's mean error, and its root-mean-square error in a change, were: density 1% low and 5% (45 cases); Young's modulus 18% low and 21% (29 cases); index 1% high and 3% (34 cases); dielectric constant κ 3% low and 37% (76 cases); Tauc gap 13% low and 23% (31 cases, and 1 with no value). Over amorphous materials of all sorts, they were 1% high and 2% for 50 bond lengths, and 1% high and 13% for 53 coordination numbers. No formation energy or thermal conductivity was compared. Those cases had ε∞ from VASP's finite field at one k-point, so the index and κ with our DFT code's ε∞ haven't been compared with measurements.", "properties": {"density": {"bar": "met", "least_change_taken_as_resolved": "12%"}, "Young's modulus": {"bar": "missed, with an error in a change of 21% (23% among films), against a bar of 11% and 64% for predicting no change", "least_change_taken_as_resolved": "26%"}, "refractive index": {"bar": "missed, with an error in a change of 4.1% among films, against a bar of 3.5% and 19% for predicting no change", "least_change_taken_as_resolved": "7%"}, "dielectric constant κ": {"bar": "missed, with an error in a change of 37% (45% among films), against a bar of 15% and 90% for predicting no change", "least_change_taken_as_resolved": "57%"}, "mean bond length": {"bar": "missed, with an error in a change of 2.7% among films, against a bar of 2% and 22% for predicting no change", "least_change_taken_as_resolved": "4%"}, "mean coordination number": {"bar": "missed, with an error in a change of 13% (15% among films), against a bar of 10% and 69% for predicting no change", "least_change_taken_as_resolved": "17%"}}}, "atoms_in_the_cell": {"In": 26, "O": 61, "Si": 11}, "density_g_per_cm3": 5.302, "youngs_modulus_gpa": 88.971, "mean_coordination": 4.919, "mean_bond_length_angstrom": 2.004, "formation_energy_ev_per_atom": -2.185, "static_dielectric_constant": 10.646, "refractive_index": 1.897, "bulk_modulus_gpa": 94.015, "shear_modulus_gpa": 33.142, "electronic_dielectric_constant": 3.478, "hse06_gap_between_levels_at_gamma_ev": 3.009, "failures": [], "structure_from_the_learned_potential": {"cubic_cell_side_angstrom": 11.049, "positions_angstrom": {"In": [[1.29, 3.901, 2.945], [2.637, 6.459, 6.906], [4.333, 4.505, 4.01], [0.85, 1.111, 0.661], [6.165, 10.639, 4.071], [6.887, 5.942, 9.984], [10.73, 9.742, 7.6], [8.799, 1.208, 6.257], [7.436, 7.387, 7.28], [10.405, 6.579, 8.826], [6.788, 3.825, 6.927], [7.199, 9.199, 1.243], [2.749, 7.363, 3.383], [2.649, 0.595, 8.722], [7.474, 3.606, 3.618], [8.383, 0.683, 9.599], [0.43, 10.201, 3.843], [10.327, 9.159, 0.373], [5.929, 0.847, 7.566], [9.555, 6.648, 2.855], [1.771, 8.455, 9.629], [10.823, 3.041, 8.976], [10.262, 4.154, 5.925], [3.153, 9.839, 1.205], [9.332, 3.612, 0.935], [1.081, 1.546, 5.793]], "O": [[5.974, 1.836, 0.627], [5.761, 3.871, 2.355], [4.979, 2.802, 7.572], [0.845, 7.386, 0.269], [0.737, 3.4, 4.847], [1.2, 10.103, 0.176], [3.697, 8.763, 10.359], [1.185, 1.774, 9.754], [10.404, 0.01, 2.067], [3.156, 2.852, 3.316], [0.423, 10.59, 5.879], [6.33, 0.323, 9.587], [4.338, 3.764, 0.126], [5.365, 10.338, 0.884], [5.986, 3.995, 5.018], [0.248, 5.652, 2.084], [0.222, 2.878, 1.522], [10.188, 7.785, 6.763], [10.096, 5.969, 4.861], [7.801, 10.718, 2.754], [10.466, 5.15, 10.66], [2.719, 0.819, 1.661], [8.597, 4.884, 2.437], [7.111, 7.168, 5.267], [3.342, 4.594, 6.324], [7.619, 2.129, 7.905], [6.236, 8.63, 3.193], [10.316, 4.731, 7.889], [6.445, 5.566, 7.954], [4.499, 0.557, 3.586], [2.002, 4.963, 0.159], [4.208, 6.162, 10.3], [3.893, 7.717, 1.57], [2.696, 5.376, 3.174], [1.838, 0.775, 4.047], [1.469, 6.657, 8.569], [6.132, 7.594, 0.06], [8.952, 7.971, 1.436], [7.025, 4.201, 0.029], [3.092, 4.191, 8.886], [1.429, 7.181, 5.343], [3.874, 0.75, 10.306], [3.847, 7.962, 7.422], [5.157, 9.086, 5.401], [8.429, 3.327, 5.506], [2.512, 2.162, 7.245], [10.454, 8.313, 4.061], [8.579, 10.262, 11.04], [8.533, 2.156, 2.372], [9.47, 2.28, 10.372], [9.021, 10.836, 7.825], [10.629, 8.617, 9.39], [4.269, 10.67, 7.377], [10.565, 2.181, 7.041], [9.648, 0.75, 4.366], [1.652, 9.979, 8.247], [2.056, 9.201, 2.936], [6.286, 9.017, 7.738], [6.841, 0.625, 5.696], [4.581, 6.761, 4.37], [8.393, 7.014, 9.075]], "Si": [[5.819, 7.796, 4.528], [0.642, 5.81, 0.509], [5.777, 3.433, 0.8], [9.073, 0.684, 2.849], [4.491, 7.561, 0.086], [5.351, 0.549, 10.875], [4.828, 9.156, 7.06], [3.369, 4.758, 10.381], [3.501, 3.45, 7.476], [3.14, 1.243, 3.185], [10.84, 7.354, 5.331]]}}, "structure_relaxed_by_dft": {"cubic_cell_side_angstrom": 11.017, "positions_angstrom": {"In": [[1.277, 3.893, 2.956], [2.638, 6.427, 6.876], [4.316, 4.496, 4.016], [0.829, 1.131, 0.65], [6.138, 10.603, 4.046], [6.858, 5.935, 9.926], [10.693, 9.709, 7.583], [8.779, 1.192, 6.234], [7.527, 7.396, 7.231], [10.38, 6.553, 8.844], [6.78, 3.812, 6.909], [7.184, 9.158, 1.227], [2.734, 7.352, 3.372], [2.654, 0.587, 8.697], [7.445, 3.582, 3.613], [8.354, 0.687, 9.572], [0.405, 10.173, 3.817], [10.31, 9.146, 0.366], [5.92, 0.836, 7.546], [9.501, 6.636, 2.863], [1.792, 8.431, 9.581], [10.794, 3.037, 8.957], [10.23, 4.142, 5.924], [3.144, 9.838, 1.196], [9.283, 3.624, 0.925], [1.071, 1.527, 5.785]], "O": [[5.98, 1.831, 0.617], [5.739, 3.875, 2.338], [4.977, 2.793, 7.579], [0.863, 7.372, 0.271], [0.745, 3.392, 4.859], [1.208, 10.092, 0.161], [3.706, 8.757, 10.325], [1.199, 1.785, 9.72], [10.366, 0.015, 2.038], [3.153, 2.845, 3.335], [0.394, 10.544, 5.855], [6.308, 0.296, 9.56], [4.341, 3.749, 0.088], [5.352, 10.312, 0.907], [5.955, 3.934, 5.012], [0.239, 5.65, 2.102], [0.198, 2.883, 1.538], [10.071, 7.761, 6.745], [10.073, 5.94, 4.853], [7.771, 10.683, 2.738], [10.441, 5.141, 10.646], [2.695, 0.846, 1.647], [8.544, 4.883, 2.436], [7.134, 7.144, 5.225], [3.351, 4.57, 6.283], [7.611, 2.121, 7.897], [6.211, 8.591, 3.166], [10.272, 4.725, 7.885], [6.472, 5.579, 7.89], [4.44, 0.498, 3.586], [2.002, 4.941, 0.177], [4.192, 6.153, 10.245], [3.871, 7.685, 1.565], [2.674, 5.37, 3.191], [1.79, 0.783, 4.018], [1.465, 6.63, 8.533], [6.121, 7.562, 0.072], [8.942, 7.956, 1.425], [7.024, 4.194, 0.012], [3.06, 4.189, 8.841], [1.404, 7.199, 5.359], [3.856, 0.74, 10.298], [3.838, 7.929, 7.421], [5.162, 9.047, 5.392], [8.41, 3.309, 5.489], [2.521, 2.139, 7.207], [10.392, 8.297, 4.053], [8.556, 10.233, 11.002], [8.49, 2.158, 2.355], [9.46, 2.266, 10.359], [8.986, 10.796, 7.802], [10.613, 8.593, 9.363], [4.268, 10.625, 7.365], [10.533, 2.168, 7.035], [9.622, 0.754, 4.34], [1.651, 9.953, 8.2], [2.04, 9.184, 2.925], [6.305, 8.972, 7.716], [6.82, 0.621, 5.667], [4.566, 6.731, 4.382], [8.381, 7.015, 9.081]], "Si": [[5.818, 7.76, 4.512], [0.648, 5.799, 0.531], [5.771, 3.428, 0.784], [9.039, 0.687, 2.823], [4.481, 7.542, 0.082], [5.342, 0.541, 10.851], [4.837, 9.111, 7.053], [3.354, 4.746, 10.337], [3.498, 3.432, 7.446], [3.11, 1.24, 3.177], [10.782, 7.341, 5.327]]}}, "run_times": ["melt and quench on the learned potential PET-MAD-S 1.6, 6 runs (98 to 101 atoms): 1,831 to 4,957 s each on 16 vCPUs (AMD EPYC, Intel Xeon).", "r²SCAN response to a field in our DFT code, 4 runs (98 atoms): 26 to 28 s each on one H100."]}